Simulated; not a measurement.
{"formula": "CaYSb", "space_group": "I4/mmm", "property": "plasma frequency and Fermi velocity", "method": {"name": "r²SCAN+rVV10", "program": "The DFT code and BoltzTraP2 26.3.1", "known_error": "In our tests on 28 metals, its plasma frequencies missed the measured ones by 13% in the median and were mostly too high, most of all in the magnets Fe and FeSn, at 1.7 and 2.6 times the measured."}, "notes": ["BoltzTraP2 interpolated the bands from 157 irreducible k-points. The sums over the Fermi surface are at 300 K, without spin–orbit coupling. The plasma frequency is Drude's, unscreened. All electrons are taken to have one mean free path λ, which isn't calculated. Correlations that make electrons heavier are left out.", "These are the figures of the magnetic order that is given, and can change much with that order."], "caution": "The crystal's structure or ground state is in some doubt; see the notes after the results.", "structure": {"cell": {"a": 4.513, "c": 16.877}, "sites": [["Ca", "4c", 0, 0.5, 0], ["Y", "4e", 0, 0, 0.1804], ["Sb", "4e", 0, 0, 0.3624]], "relaxed_in": "r²SCAN+rVV10", "starting_structure": "a calculated one from the Alexandria database"}, "values": {"plasma_frequency_eV": 2.34, "rms_fermi_velocity_1e5_m_per_s": 3.33, "resistivity_times_mean_free_path_1e-16_ohm_m2": 32.8, "lowest_plasma_frequency_eV": 1.05, "highest_plasma_frequency_eV": 2.77, "resistivity_times_mean_free_path_along_best_axis_1e-16_ohm_m2": 23.8, "resistivity_times_mean_free_path_along_worst_axis_1e-16_ohm_m2": 135, "spin_polarisation_of_current_percent": 19}, "ground_state": {"method": "r²SCAN+rVV10", "program": "dft", "energy_above_hull_meV_per_atom": 78, "magnetic_order": "ferromagnetic", "kind_of_order_is_decided_in_this_method": false}, "notes_on_the_results": {"notes": ["The plasma frequency is 2.77 eV in the ab plane and 1.05 along c, with a root mean square of 2.34.", "The resistivity times λ is 23.8 × 10⁻¹⁶ Ω m² in the ab plane and 135 along c, with a harmonic mean of 32.8.", "The mean plasma frequency is 1.80 eV for the majority spin and 1.49 eV for the minority spin, which add in squares. In these sums the two spins have 0.20 and 0.35 states per eV and atom, with root-mean-square velocities of 4.26 and 2.66 × 10⁵ m/s. With one relaxation time, the current's spin polarisation is 19%, in favour of the majority spin.", "The remaining notes are on the crystal's structure and ground state.", "DFT often gives a metal weak moments that the real one lacks, so this one's may not be real."]}, "run_times": {"this_property": ["r²SCAN+rVV10 single point with band energies, 3 runs (6 atoms, 512 k-points, spin-polarised): from 23 s (bands at 48 k-points) to 31 s (bands at 320 k-points) on 16 vCPUs, summing to 81 s.", "BoltzTraP2, band interpolation and Boltzmann transport, 2 runs (6 atoms, 9 bands): 4 s (157 irreducible k-points) and 6 s (48 irreducible k-points) on 4 vCPUs (Intel Xeon).", "Together these used 22 vCPU-minutes."]}}